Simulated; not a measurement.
{"formula": "CoPtSnO6", "space_group": "P4_2nm", "property": "relaxed structure and formation energy", "method": {"name": "r²SCAN+U (U = 2.3 eV on Co)", "program": "our DFT code", "known_error": "On oxides and halides with a U in our tests, it missed measured formation enthalpies by 0.03 eV per atom and volumes by 1% on average. Its competing phases and elements may have used any of our builds. Put on one zero, their energies agreed within 0.13 meV per atom in nine of ten, but about one magnetic run in fifty ended in another state."}, "notes": ["A learned potential took the relaxation's first steps, and DFT finished it. No distortion of lower symmetry was looked for, except any that an order of spins or orbitals brings, so the crystal may be unstable against one.", "The values with spin–orbit coupling rest on a further run, with no atom moved and the spins started along c. All the others leave it out. In our tests on six compounds, our DFT code and VASP differed by 0.01 eV per atom on average in the coupling's effect on the formation energy.", "The hull is built from a list of measured and predicted phases of these elements, in the same method. Most of those were relaxed by a learned potential and then loosely by DFT, which in a few left the potential's cell as it was.", "The energies of the metals with a U, and of O₂, F₂ and Cl₂, each have a shift that is fitted to measured formation enthalpies.", "A label such as O1 counts that element's sites, in the structure's order.", "Our list of phases has no other structure of this formula, so none was compared.", "r²SCAN+U can choose the wrong magnetic order, or give one to a crystal that really has none."], "caution": "Some of these results are doubtful; see the notes after them.", "structure": {"cell": {"a": 4.582, "c": 9.461}, "sites": [["Co", "2a", 0, 0, 0], ["Pt", "2a", 0, 0, 0.3317], ["Sn", "2a", 0, 0, 0.6647], ["O", "4c", 0.1868, 0.1868, 0.1658], ["O", "4c", 0.1986, 0.1986, 0.4926], ["O", "4c", 0.2007, 0.2007, 0.8343]], "relaxed_in": "r²SCAN+U (U = 2.3 eV on Co)", "before_relaxation": {"source": "a calculated one from the Alexandria database", "space_group": "P4_2nm", "cell": {"a": 4.648, "c": 9.531}, "sites": [["Co", "2a", 0, 0, 0], ["Pt", "2a", 0, 0, 0.3338], ["Sn", "2a", 0, 0, 0.6676], ["O", "4c", 0.1853, 0.1853, 0.1664], ["O", "4c", 0.198, 0.198, 0.4947], ["O", "4c", 0.1986, 0.1986, 0.8378]]}}, "values": {"formation_energy_eV_per_atom": -1.154, "energy_above_hull_meV_per_atom": 83, "band_gap_eV": 0.0, "states_at_fermi_level_per_eV_per_atom": 0.23, "unenhanced_sommerfeld_coefficient_mJ_per_K2_per_mol_of_atoms": 0.54, "density_g_per_cm3": 7.84, "volume_Å3_per_atom": 11.03, "magnetic_order": "antiferromagnetic", "kind_of_order_is_decided_in_this_method": false, "net_moment_μB_per_formula_unit": 0.0, "formation_energy_with_spin_orbit_eV_per_atom": -1.166, "band_gap_with_spin_orbit_eV": 0.0, "states_at_fermi_level_with_spin_orbit_per_eV_per_atom": 0.24, "dimensions_of_bonding": 3, "is_polar": true, "nearest_neighbours_Å": {"Pt–O": 1.94, "Co–O": 1.95, "Sn–O": 2.03}, "neighbours": {"Co": "6 O (2 at 1.95, 2 at 1.98 and 2 at 2.04 Å) [CoO₆ octahedron, angles 75 to 103°]", "Pt": "6 O (2 at 1.94, 2 at 1.98 and 2 at 1.99 Å) [PtO₆ octahedron, angles 75 to 102°]", "Sn": "6 O (2 at 2.03, 2 at 2.07 and 2 at 2.08 Å) [SnO₆ octahedron, angles 77 to 103°]", "O1": "1 Co at 1.98 Å, 1 Pt at 1.98 Å and 1 Sn at 2.03 Å", "O2": "1 Co at 1.95 Å, 1 Pt at 1.99 Å and 1 Sn at 2.08 Å", "O3": "1 Pt at 1.94 Å, 1 Co at 2.04 Å and 1 Sn at 2.07 Å"}, "shortest_distances_of_other_pairs_Å": {"Co–Pt": 3.14, "Pt–Sn": 3.15, "Co–Sn": 3.17}, "lowest_mixture_of_other_formulas": [{"formula": "PtO2", "space_group": "Pnnm", "share_of_atoms": 0.333, "formation_energy_eV_per_atom": -0.724, "structure_is_from": "the Materials Project"}, {"formula": "SnO2", "space_group": "P4_2/mnm", "share_of_atoms": 0.333, "formation_energy_eV_per_atom": -1.968, "structure_is_from": "the Materials Project"}, {"formula": "Co3O4", "space_group": "Fd-3m", "share_of_atoms": 0.259, "formation_energy_eV_per_atom": -1.309, "structure_is_from": "the Materials Project"}, {"formula": "O2", "share_of_atoms": 0.074}], "energy_above_that_mixture_meV_per_atom": 83}, "notes_on_the_results": {"notes": ["The states at the Fermi level are averaged over about 0.1 eV. Its bands overlap so little that this average may be what gives it most of them, so they and the Sommerfeld coefficient are only rough.", "Through its 6 O, Co shares edges with 1 Pt and 1 Sn, and corners with 4 Pt and 4 Sn. Through its 6 O, Pt shares edges with 1 Co and 1 Sn, and corners with 4 Co and 4 Sn. Through its 6 O, Sn shares edges with 1 Co and 1 Pt, and corners with 4 Co and 4 Pt.", "The formation energy is relative to Co's fitted energy, fcc Pt, grey Sn and O₂'s fitted energy.", "The magnetic order is undecided, since the lowest states are too close to rank with confidence.", "Occupations of the d shells' natural orbitals, out of 1 for each spin, with U = 2.3 eV on Co: Co, majority 1.00 × 3, 0.99, 0.98 and minority 0.99, 0.35, 0.22, 0.18, 0.17.", "The electrons with a U may settle in several states, and this is the lowest that a search found in this cell.", "It has no gap, as the valence and conduction bands overlap, by at least 0.14 eV.", "With spin–orbit coupling it has no gap, as the valence and conduction bands overlap by at least 0.12 eV. Without it there is none, as they overlap by at least 0.14 eV. The two overlaps come from different k-points, so a change in them needn't all be the coupling's.", "The crystal comes out as a metal with its U, which suits insulators: a U favours moments, and an order of charges or orbitals that would open a gap can be missed."]}, "run_times": {"relaxation_and_ground_state": ["The learned potential PET-OMat, first guess at the structure, which DFT may not use (18 atoms): 13 s on 4 vCPUs (AMD EPYC).", "Our DFT code, r²SCAN+U single point, 14 runs: from 19 s (36 atoms, 16 k-points, spin-polarised, light settings) to 40 s (18 atoms, 128 k-points, spin-polarised, light settings) on 4 vCPUs (AMD EPYC), summing to 6.9 min.", "Our DFT code, r²SCAN+U single point, 33 runs (spin-polarised): from 13 s (18 atoms, 150 k-points, light settings) to 4.6 min (72 atoms, 108 k-points) on 16 vCPUs (AMD EPYC), summing to 26 min.", "Our DFT code, r²SCAN+U search for the lowest filling of the orbitals, 4 runs (spin-polarised, light settings): from 28 s (36 atoms, 9 k-points) to 7.9 min (18 atoms, 18 k-points) on 4 vCPUs (AMD EPYC), summing to 19 min.", "Our DFT code, r²SCAN+U relaxation, 14 runs (spin-polarised): from 26 s (18 atoms, 192 k-points, 3 steps) to 10 min (72 atoms, 48 k-points, 9 steps) on 16 vCPUs (AMD EPYC), summing to 34 min.", "Our DFT code, r²SCAN+U single point (18 atoms, 128 k-points, spin-polarised, light settings): 41 s on 16 vCPUs (AMD EPYC).", "Our DFT code, r²SCAN+U single point with band energies, 3 runs (36 atoms, 256 k-points, spin-polarised): from 70 s (bands at 17 k-points) to 3.3 min (bands at 184 k-points) on 16 vCPUs (AMD EPYC), summing to 6.2 min.", "Our DFT code, r²SCAN+U single point with density of states (36 atoms, 75 k-points, 600-point k-mesh for the density of states, spin-polarised): 62 s on 16 vCPUs (AMD EPYC).", "Our DFT code, r²SCAN+U+SOC single point with density of states (36 atoms, 75 k-points, 600-point k-mesh for the density of states): 12 min on 16 vCPUs (AMD EPYC).", "Our DFT code, r²SCAN+U+SOC single point with band energies (36 atoms, 75 k-points, bands at 9 k-points): 6.1 min on 16 vCPUs (AMD EPYC).", "Together these used 25 vCPU-hours."]}}